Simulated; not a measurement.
{"formula": "Mn2AuN", "space_group": "P2_1/m", "property": "electric field gradients and quadrupole couplings", "method": {"name": "r²SCAN", "program": "dft", "known_error": "These runs use the DFT code's usual PAW data, as the ground state did."}, "notes": ["The gradients are for atoms at rest. Vzz is the tensor's principal value of largest size. A coupling is the size of eQVzz/h, for the isotope's tabulated quadrupole moment Q (Stone, IAEA, INDC(NDS)-0833, 2021). A site's number counts its element's sites in the structure's order.", "Spin–orbit coupling is left out, which can move the gradients at and beside Au. In our tests it moved some heavy elements' by next to nothing, and Bi's in Bi₂Se₃ by over half.", "The gradients are those of the magnetic state, whose order, uneven filling of the orbitals or slight distortion can give a site a gradient or an asymmetry that the structure's symmetry forbids. Where it makes a site's atoms differ, the largest is given. An NQR line leaves out the hyperfine field of that order, which would split it.", "The remaining notes are on the crystal's structure and ground state.", "r²SCAN can give a metal moments that are too large, or that the real one lacks, and can choose the wrong order.", "r²SCAN's large moments on Mn made several metals' volumes over 5% too large in our tests."], "caution": "Some of these results are doubtful; see the notes after them.", "values": {"sites": {"Mn1": {"Vzz_1e21_V_per_m2": -3.94, "asymmetry": 0.75, "isotope": "55Mn", "quadrupole_coupling_size_MHz": 31.4, "highest_NQR_line_MHz": 8.67}, "Mn2": {"Vzz_1e21_V_per_m2": 2.76, "asymmetry": 0.91, "isotope": "55Mn", "quadrupole_coupling_size_MHz": 22.0, "highest_NQR_line_MHz": 5.91}, "Au": {"Vzz_1e21_V_per_m2": 6.78, "asymmetry": 0.44, "Vzz_axis": "along b", "isotope": "197Au", "quadrupole_coupling_size_MHz": 89.6, "highest_NQR_line_MHz": 46.2}, "N": {"Vzz_1e21_V_per_m2": -0.53, "asymmetry": 0.2, "isotope": "14N", "quadrupole_coupling_size_MHz": 0.264, "highest_NQR_line_MHz": 0.211}}}, "structure": {"cell": {"a": 2.983, "b": 4.099, "c": 8.53, "beta": 93.53}, "sites": [["Mn", "2e", 0.2294, 0.25, 0.2403], ["Mn", "2e", 0.2434, 0.25, 0.5794], ["Au", "2e", 0.2437, 0.25, 0.9063], ["N", "2e", 0.7362, 0.25, 0.408]], "relaxed_in": "r²SCAN", "starting_structure": "a calculated one from the Alexandria database"}, "ground_state": {"method": "r²SCAN", "program": "dft", "energy_above_hull_meV_per_atom": 28, "magnetic_order": "antiferromagnetic"}, "notes_on_the_results": {"notes": ["By Löwdin's projections in the DFT code, Au's d orbitals hold 9.73 electrons, and dxy + dx²−y² − (dxz + dyz)/2 − dz² is 0.00, with z along the axis of Vzz. These counts move charge from anions to cations, so they compare only between sites with like neighbours, and to about 0.03 electron. A positive imbalance makes Vzz more positive, but uneven p orbitals, which aren't counted, often outweigh it.", "The gradient at Au is less sure than the known error says. Those of linear gold(I) were 11 to 38% too small, and those of square-planar gold(III) up to 1.9 mm/s off, most of all where the measured one is near zero.", "At Mn1, Mn2 and N, a coarser mesh of k-points may change the gradient by up to a quarter, or by 0.04 × 10²¹ V/m² where it is small.", "Where the asymmetry is near 1, Vzz's sign and axis say little.", "The remaining notes are on the crystal's structure and ground state.", "The crystal's relaxation began in space group Pmmn with 8 atoms in the primitive cell, and didn't keep that symmetry."]}, "run_times": {"this_property": ["r²SCAN single point with electric field gradients (16 atoms, 880 k-points, spin-polarised): 2.7 min on 16 vCPUs (Intel Xeon).", "r²SCAN single point with electric field gradients on a coarser k-mesh as a check (16 atoms, 420 k-points, spin-polarised): 87 s on 16 vCPUs (Intel Xeon).", "r²SCAN single point (16 atoms, 420 k-points, spin-polarised): 62 s on 16 vCPUs (AMD EPYC).", "Together these used 82 vCPU-minutes."]}}